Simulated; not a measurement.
{"formula": "IrBr3", "space_group": "C2/m", "property": "lattice thermal conductivity", "of": {"temperature_K": 300}, "method": {"name": "the phonons' Boltzmann equation with three-phonon, four-phonon and isotope scattering, and wave-like tunnelling between branches, on forces from r²SCAN+rVV10", "program": "The DFT code, phono3py 4.13 and FourPhonon 1.3, with our own scripts for the force constants", "known_error": "In our test of r²SCAN+rVV10 near 300 K on 14 crystals of layers or chains, and none of molecules, it was typically a factor of 1.4 from the measured value, and mostly too high."}, "notes": ["The conductivity is a mean over directions, for the perfect lattice as it is at 0 K, whether or not that survives to this temperature.", "The force constants were fitted to the forces in 178 randomly displaced supercells, with Born charges found by perturbation theory with r²SCAN.", "Across weak bonds the value is the least sure: in three layered crystals, other random supercells moved it by 11 to 24%, and the ratio of the best direction to the worst by up to 37%.", "The strongest bonds set the cubic forces' share, which says little of a loosely held atom.", "The carriers' medians are weighted by the heat that each mode carries, and that of the free path needn't be the product of the other two. These medians follow whichever modes still carry the heat, so more scattering can raise them.", "The carriers' speed along a direction is only its part that way, and the figures that name no direction are of the mean.", "Branches are counted from the lowest at each wavevector.", "The phonons' mesh has 1,210 wavevectors, and a listed mode's share of the heat is that of all its equivalent wavevectors together. The modes nearest Γ also stand for the longer waves that the mesh misses, so their shares, and those of the lowest frequencies, depend on the mesh.", "Tunnelling between branches is in the conductivity, and is left out of the shares of the heat and of the medians.", "The grains' walls are taken to scatter every phonon. The values by axis within one grain include tunnelling.", "An element's sites are numbered in the order in which the structure lists them.", "Wavevectors q are in the reciprocal axes of the conventional cell.", "The values leave out spin–orbit coupling.", "The remaining notes are on the crystal's structure and ground state.", "In our tests on compounds of Rh, Ir, Pd, Pt or Au with oxygen or a halogen, the gap in r²SCAN+rVV10 was typically 30 to 50% narrower than HSE06's, which may itself be too wide."], "structure": {"cell": {"a": 6.35, "b": 11.003, "c": 6.318, "beta": 108.43}, "sites": [["Ir", "4g", 0, 0.1666, 0], ["Br", "4i", 0.2229, 0, 0.2334], ["Br", "8j", 0.2473, 0.3252, 0.2315]], "relaxed_in": "r²SCAN+rVV10", "starting_structure": "a calculated one from the Materials Project"}, "values": {"conductivity_W_per_m_K": 6.5, "conductivity_by_axis_W_per_m_K": {"a": 9.4, "b": 9.1, "c": 1.9}, "principal_conductivities_W_per_m_K": [1.1, 9.1, 9.4], "isotopically_pure_conductivity_W_per_m_K": 6.6, "conductivity_in_100_nm_grains_W_per_m_K": 3.8, "conductivity_by_axis_within_one_100_nm_grain_W_per_m_K": {"a": 5.5, "b": 5.3, "c": 1.1}, "frequency_below_which_heat_is_carried_in_100_nm_grains_cm-1": {"50%": 48, "90%": 99}, "percent_of_heat_by_the_lowest_three_branches_in_100_nm_grains": 67, "lattice_thermal_diffusivity_mm2_per_s": 4.3, "isochoric_heat_capacity_MJ_per_m3_K": 1.51, "heat_carriers": {"median_free_path_nm": 52, "median_speed_km_per_s": 1.8, "median_lifetime_ps": 27, "percent_of_heat_capacity_that_carries_half_the_heat": 2.5}, "heat_carriers_along_the_best_direction": {"median_speed_km_per_s": 1.6, "median_lifetime_ps": 25, "percent_of_heat_capacity_that_carries_half_the_heat": 1.7}, "heat_carriers_along_the_worst_direction": {"median_speed_km_per_s": 1.0, "median_lifetime_ps": 41, "percent_of_heat_capacity_that_carries_half_the_heat": 0.33}, "frequency_below_which_heat_is_carried_cm-1": {"50%": 39, "90%": 90}, "percent_of_heat_by_frequency_cm-1": {"0 to 20": 17, "20 to 40": 35, "40 to 60": 22, "60 to 80": 10, "80 to 100": 10, "100 to 120": 4, "over 120": 1}, "percent_of_heat_by_branch": {"1": 14, "2": 24, "3": 40, "4": 7, "5": 1, "6": 5, "7 to 24": 10}, "modes_that_carry_the_most_heat": [{"branch": 3, "at": "q = (1/11, 0, 0)", "equivalent_wavevectors": 2, "frequency_cm-1": 16, "speed_km_per_s": 3.2, "lifetime_ps": 240, "percent_of_heat": 2.2}, {"branch": 3, "at": "q = (0, 1/5, 0)", "equivalent_wavevectors": 2, "frequency_cm-1": 20, "speed_km_per_s": 3.3, "lifetime_ps": 160, "percent_of_heat": 2.1}, {"branch": 3, "at": "q = (1/11, 0, −1/11)", "equivalent_wavevectors": 2, "frequency_cm-1": 16, "speed_km_per_s": 3.1, "lifetime_ps": 210, "percent_of_heat": 1.9}, {"branch": 3, "at": "q = (0, 1/5, 1/11)", "equivalent_wavevectors": 4, "frequency_cm-1": 21, "speed_km_per_s": 3.1, "lifetime_ps": 96, "percent_of_heat": 1.7}, {"branch": 3, "at": "q = (1/11, 1/5, 0)", "equivalent_wavevectors": 4, "frequency_cm-1": 25, "speed_km_per_s": 3.2, "lifetime_ps": 73, "percent_of_heat": 1.4}, {"branch": 2, "at": "q = (0, 1/5, 0)", "equivalent_wavevectors": 2, "frequency_cm-1": 11, "speed_km_per_s": 1.8, "lifetime_ps": 290, "percent_of_heat": 1.2}, {"branch": 3, "at": "q = (1/11, 1/5, −1/11)", "equivalent_wavevectors": 4, "frequency_cm-1": 26, "speed_km_per_s": 3.1, "lifetime_ps": 68, "percent_of_heat": 1.2}, {"branch": 2, "at": "q = (1/11, 0, 0)", "equivalent_wavevectors": 2, "frequency_cm-1": 9, "speed_km_per_s": 1.8, "lifetime_ps": 360, "percent_of_heat": 1.1}], "heat_capacity_weighted_anharmonic_linewidth_percent_of_frequency": 0.69, "cubic_forces_at_classical_thermal_displacements_percent_of_harmonic": 16, "four_phonon_percent_of_heat_carrying_phonons_scattering": 7, "tunnelling_percent_of_conductivity": 1}, "ground_state": {"method": "r²SCAN+rVV10", "program": "dft", "energy_above_hull_meV_per_atom": 0, "magnetic_order": "none"}, "notes_on_the_results": {"notes": ["The direction of the lowest principal value lies along the normal to a and b.", "The conductivity would be 9% higher without four-phonon scattering, and 9% lower in the relaxation-time approximation.", "Our own correction for the longest sound waves, which phono3py's mesh samples poorly, gives 8% of the conductivity.", "By the fitted force constants, the lowest optical mode at Γ is 81 cm⁻¹, with 100% of its kinetic energy on Br (98% on Br2); and the lowest mode of the waves that double the cell, at q = (0, 0, 1/2), is 17 cm⁻¹, moving the atoms mostly along b, with 55% of its kinetic energy on Br (37% on Br2 and 18% on Br1) and 45% on Ir. Under 40 cm⁻¹ the fit can be off by tens of cm⁻¹, and can hide a weak instability. A mode can be low because its atoms are heavy, so these shares needn't show which atom is held most loosely.", "A separate calculation of its harmonic spectrum, by frozen waves, found no imaginary mode at its own wavevectors."]}, "run_times": {"this_property": ["Drawing of randomly displaced supercells: 1 s on 4 vCPUs (AMD EPYC).", "r²SCAN+rVV10 single point, 142 runs: from 6 s (32 atoms, 12 k-points) to 18 s (40 atoms, 16 k-points) on 16 vCPUs (AMD EPYC), summing to 24 min.", "r²SCAN+rVV10 single point, 40 runs (24 atoms): from 13 s (9 k-points) to 22 s (12 k-points) on 4 vCPUs (AMD EPYC), summing to 11 min.", "r²SCAN DFPT permittivity and Born charges with their ground state (8 atoms, 80 k-points, further k-points of its own for the field's response): 17 s on 16 vCPUs (AMD EPYC).", "phono3py and FourPhonon, phonon Boltzmann transport with three-phonon scattering and randomly sampled four-phonon processes, after a fit of force constants to given forces (8 atoms, 1,210 three-phonon q-points): 8.2 min on 16 vCPUs (AMD EPYC).", "Together these used 9.3 vCPU-hours."]}}